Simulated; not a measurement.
{"film": "amorphous In–Ga oxide (In:Ga = 2:1)", "defect": "an added O₂ molecule", "series": "O₂ molecules in amorphous In–Ga oxide (In:Ga = 2:1), from site to site", "method": "Plane-wave PAW DFT in our DFT code, at the one k-point (¼, ¼, ¼) and at the film's own fixed lattice. r²SCAN found the structures, with the middle of a smooth cutoff at 330 eV in the searches and then at 540 eV. HSE06, DD-PBE0 and HISS are single points at those structures, at 510 eV. DD-PBE0 has 1/ε∞ = 0.259 of exact exchange, by the film's calculated ε∞, and HISS is a double range-separated hybrid. An even number of electrons was relaxed without spin, and then tested for a lower magnetic state in r²SCAN, but not in the hybrids. \"HSE06, relaxed\" is no single point, but has each structure converged again in HSE06. At each charge DFT relaxed starting structures about the site. Where a first round of those gave a form of the wanted sort, with an even number of electrons, a learned potential proposed more. The lowest form of that sort was taken, which needn't be the lowest in the cell. Where hops were searched, it then settled, step by step, into any lower minimum that it reaches with its charge kept, either over less than 0.2 eV or, if that minimum is no hop away, by a way no higher than its lowest hop. The film wasn't annealed about it. The two added O stay bonded: as a molecule at 0, a superoxide at −1 and a peroxide at −2. Unlike other even forms, the molecule was relaxed with spin, as a triplet, and has to keep at least 1.4 of its spin of 2 on its own atoms. Two separate added O may lie lower, and so may the charge −4, as two oxide ions. The first starts lay within about 3.5 Å of the chosen O, and were followed wherever they relaxed to. No dispersion correction was added, which would lower a molecule's energy in the film. Its turning and rattling are treated as harmonic vibrations, which is crude in a wide void. A formation energy has the Fermi level at the same method's conduction edge, counts O from ½O₂ at rest, and has Kumagai and Oba's correction for a charge's images. A level (q/q′) is the Fermi level at which those charges' lowest forms tie. Unless they say otherwise, levels are counted from the same method's conduction edge in the perfect cell, with its atoms at rest, so a positive one is in the band. The valence edge is that cell's highest filled level, and a level under it means that the holes would rather be in the band. Two charges' forms may lie at different places, and what is calculated from both then includes the energy of that move. The edges are from a 2×2×2 mesh through Γ. Electrons that spread over more than a quarter of the atoms are the band's, and give no value. Atoms' charges and spins, lengths and harmonic wavenumbers are r²SCAN's, the last with all but the defect's own atoms held. A free energy adds the ideal gases, those atoms' modes and an O₂'s spin states, less the chosen O's three modes for each O of the film that those atoms include or replace, and no other change in the film's vibrations or edges. To see whether the glass itself had relaxed, each of r²SCAN's forms was undone and relaxed, which can miss a gain. A form one hop away wasn't, and may include one. It's the end of a hop that was recorded, and others may end lower. In, Ga and Zn count as bonded to O, F or N within 2.65, 2.35 and 2.5 Å, and to Cl within 0.35 more. Two anions are bonded within 2.1 Å, or 2.3 with Cl. A metal's count of O leaves out an added O₂. Its bond to O is broken or made if it passes that length by 0.15 Å on both sides. Coordinates are in Å from the middle of the defect's anions, or from the O that has most of a lone hole, as are a form's distances to the chosen site and to other forms. The film's change leaves out any atom that is added or taken out, with its bonds.", "film's_making": "The film is modelled by 8 cubic, periodic and stoichiometric cells of 180 atoms, with no surface and no hydrogen of their own. A learned potential cooled each from a melt, at 10 K/ps from 1,900 to 700 K, at no pressure. r²SCAN relaxed the cells to zero pressure, though a cube keeps a shear stress of about 1 GPa, and aged them: it put a vacancy (neutral, and +2) or a proton at each O, or a hydride beside each metal atom, relaxed, undid that and relaxed again, and kept any form that was over 0.04 eV lower with no O–O or metal–metal bond. A wider search can still find lower ones. A sputtered or ALD film isn't made so, and its structure may differ.", "known_errors": "At 30 sites of ten such defects in three compositions, r²SCAN's search was repeated with up to twice the starts and other random shakes. Of their 55 forms, 51 kept their energy within 0.05 eV. The other four differed by 0.3 to 0.5 eV (20 to 35% of r²SCAN's mean gap), two each way, so a search can miss a lower form. In cells four times as large, relaxed again in r²SCAN at the lower cutoff and with no new search, 55 formation energies moved by 0.13 eV, and 39 levels by 0.12 (root mean squares; both about 9% of that gap). Those of charged added O, of two holes and of two trapped electrons moved by up to 0.5. At the same structures, 16 r²SCAN levels differed in VASP by 0.04 eV, and 47 formation energies by 0.08 (root mean squares; 3 and 6% of that gap). From each method's conduction edge, 27 two-electron levels of added O, and of N, F or Cl in an O's place, lay on average 0.60 eV higher in r²SCAN than in the RPA with G₀W₀'s edge, and 0.42 higher in HSE06 (20 and 14% of G₀W₀'s gap). DD-PBE0's and HISS's differed from the RPA's by 2 and 4% of it (root mean squares).", "lab_check": "No energy or level of this defect in an amorphous film was compared with a measurement, so those and their trends with composition are unchecked. We found no sound measured energy of a peroxide of In, Ga or Zn. In crystals, the enthalpies of making Li₂O₂, SrO₂ and BaO₂ from their metals' oxides and O₂ were compared with measured ones, at 298 K and with r²SCAN's harmonic modes. HSE06's were too high by 0.29 eV for each added O (a root mean square; 49% of their size), which misses our bar of 0.2 eV, DD-PBE0's by 49%, HISS's by 41% and r²SCAN's by 27%. HSE06's changes between metals were off by 17% of the measured changes, within our bar of 50%. HSE06's gap of amorphous InGaZnO₄ is 21% under measured ones, and DD-PBE0's and HISS's are 8 to 9% over.", "cell": {"atoms": "In48 Ga24 O108", "side_Å": 13.19, "film's_density_g/cm³": 6.44}, "site": "cell 4, site 137, an O that was chosen beside its cell's widest void", "cell's_gap_eV": {"r²SCAN": 1.5, "HSE06": 2.51, "DD-PBE0": 3.29, "HISS": 3.47, "HSE06, relaxed": 2.59}, "calculated_static_permittivity_in_the_correction": 14.8, "charges": [{"charge": "0", "starting_structures": "28, of which 3 shared their charge with a band, or had another spin on the molecule", "it_is": "a triplet O₂ molecule", "bonds": ["O–O at 1.227 Å"], "its_anions": [{"atom": "O", "its_metals_(and_how_many_O_each_has)": "In at 2.40 Å (5 O)", "Bader_charge_e": -0.13, "spin": 0.78}, {"atom": "O", "its_metals_(and_how_many_O_each_has)": "In at 2.63 Å (6 O)", "Bader_charge_e": -0.11, "spin": 0.87}], "from_the_chosen_site_Å": 2.26, "film's_change": {"furthest_move": "O by 0.19 Å"}, "its_own_atoms'_wavenumbers_cm⁻¹": [1398, 315, 271, 194, 164, 104], "formation_energy_eV": {"r²SCAN": 1.02, "HSE06": 1.54, "DD-PBE0": 1.52, "HISS": 1.46}, "to_add_for_a_free_energy_eV": {"against": "0.2 bar of O₂", "100 °C": 0.67, "250 °C": 0.91}}, {"charge": "−1", "starting_structures": "14, of which 1 shared their charge with a band, or had another spin on the molecule", "it_is": "a superoxide ion", "bonds": ["O–O at 1.322 Å"], "its_anions": [{"atom": "O", "its_metals_(and_how_many_O_each_has)": "Ga at 2.14 Å (4 O), In at 2.37 Å (5 O)", "Bader_charge_e": -0.47, "spin": 0.4}, {"atom": "O", "its_metals_(and_how_many_O_each_has)": "In at 2.29 Å (4 O)", "Bader_charge_e": -0.31, "spin": 0.5}], "from_the_chosen_site_Å": 1.92, "film's_change": {"furthest_move": "In by 0.89 Å", "move_over_0.5_Å": "1 In, 1 Ga and 1 O", "bonds_broken": "2 In–O and 1 Ga–O", "bonds_made": "2 In–O and 1 Ga–O"}, "its_own_atoms'_wavenumbers_cm⁻¹": [1156, 451, 315, 273, 217, 186], "highest_filled_Kohn–Sham_level,_where_it's_over_the_valence_edge_and_lies_at_the_defect,_from_the_conduction_edge_eV": {"r²SCAN": -1.0, "HSE06": -2.12, "DD-PBE0": -2.91, "HISS": -3.17, "HSE06, relaxed": -2.02}, "formation_energy_eV": {"r²SCAN": 0.03, "HSE06": 0.21, "DD-PBE0": -0.16, "HISS": -0.5, "HSE06, relaxed": 0.17}, "of_which_the_images'_correction_in_r²SCAN_eV": 0.1, "to_add_for_a_free_energy_eV": {"against": "0.2 bar of O₂", "100 °C": 0.72}}, {"charge": "−2", "starting_structures": "40", "it_is": "a peroxide ion", "bonds": ["O–O at 1.484 Å"], "its_anions": [{"atom": "O", "its_metals_(and_how_many_O_each_has)": "Ga at 1.94 Å (4 O), In at 2.20 Å (5 O)", "Bader_charge_e": -0.76}, {"atom": "O", "its_metals_(and_how_many_O_each_has)": "In at 2.27 Å (4 O)", "Bader_charge_e": -0.66}], "from_the_chosen_site_Å": 2.38, "film's_change": {"furthest_move": "O by 0.76 Å", "move_over_0.5_Å": "1 O", "bonds_made": "1 In–O"}, "atoms_within_3.5_Å_xyz": "O -0.48 0.24 0.51; O 0.48 -0.24 -0.51; Ga -2.06 0.61 -0.56; In -0.42 -2.29 -0.92; In 0.72 1.09 2.14; Ga 0.96 1.87 -1.45; O -0.47 -2.26 1.21; O -0.95 1.98 -1.42; O 1.54 2.10 0.37; O -2.15 -1.12 -1.37; O 2.25 -0.31 1.84; In 3.06 0.30 0.09; O -3.01 -0.07 0.94; O 2.66 -1.04 -1.62; In -1.78 -1.21 2.56; O 1.04 0.92 -3.06", "its_own_atoms'_wavenumbers_cm⁻¹": [837, 550, 422, 332, 275, 272], "highest_filled_Kohn–Sham_level,_where_it's_over_the_valence_edge_and_lies_at_the_defect,_from_the_conduction_edge_eV": {"r²SCAN": -0.65, "HSE06": -1.74, "DD-PBE0": -2.53, "HISS": -2.76, "HSE06, relaxed": -1.65}, "formation_energy_eV": {"r²SCAN": -0.18, "HSE06": -0.03, "DD-PBE0": -0.73, "HISS": -1.05, "HSE06, relaxed": -0.16}, "of_which_the_images'_correction_in_r²SCAN_eV": 0.35, "to_add_for_a_free_energy_eV": {"against": "0.2 bar of O₂", "100 °C": 0.77}}], "between_the_charges'_forms_in_r²SCAN_Å": {"0 and −1": 0.4, "0 and −2": 0.5, "−1 and −2": 0.6}, "levels_from_the_conduction_edge_eV": {"(0/−2)": {"r²SCAN": -0.6, "HSE06": -0.78, "DD-PBE0": -1.13, "HISS": -1.25}, "(0/−1)": {"r²SCAN": -0.98, "HSE06": -1.32, "DD-PBE0": -1.68, "HISS": -1.96}, "(−1/−2)": {"r²SCAN": -0.21, "HSE06": -0.24, "DD-PBE0": -0.57, "HISS": -0.54, "HSE06, relaxed": -0.33}}, "correlation_energy_U,_the_second_electron's_level_less_the_first's_eV": {"r²SCAN": 0.77, "HSE06": 1.08, "DD-PBE0": 1.11, "HISS": 1.42}, "stablest_of_these_charges_at_the_conduction_edge,_before_any_hop": {"r²SCAN": "−2", "HSE06": "−2", "DD-PBE0": "−2", "HISS": "−2"}, "those_methods_agree_on_it": true, "notes": ["At charge 0, relaxing in HSE06 led to another structure, with a move of 0.8 Å, so that has no value."], "note_on_the_runs": "A run of rough relaxations has up to four, with the time of all and the steps of the longest.", "run_times": ["rough r²SCAN relaxations of a search, in our DFT code, 7 runs (182 atoms): 993 to 2,794 s each on 8 vCPUs (AMD EPYC, Intel Xeon).", "rough r²SCAN relaxations of a search, in our DFT code, 27 runs (180 to 182 atoms): 133 to 2,211 s each on 4 vCPUs (AMD EPYC, Intel Xeon).", "relaxations with a learned potential, and not DFT, 2 runs (182 atoms): 10 to 11 s each on one shared H100.", "r²SCAN relaxation and single point, in our DFT code (182 atoms): 809 s on 16 vCPUs (AMD EPYC).", "single points in HSE06, DD-PBE0, HISS, with the search for lower states, in our DFT code (182 atoms): 4,941 s on 32 vCPUs (AMD EPYC).", "HSE06 relaxation and single point, in our DFT code, 3 runs (182 atoms): 52 to 126 s each on one H100.", "r²SCAN force constants by finite differences, in our DFT code, 4 runs (180 to 182 atoms): 262 to 1,932 s each on 8 vCPUs (AMD EPYC, Intel Xeon).", "r²SCAN relaxation and single point, in our DFT code, 3 runs (180 to 182 atoms): 326 to 760 s each on 8 vCPUs (AMD EPYC, Intel Xeon).", "single points in HSE06, DD-PBE0, HISS, with the search for lower states, in our DFT code, 2 runs (182 atoms): 43 to 164 s each on one H100.", "the molecule O₂ in each method, in our DFT code (2 atoms): 82 s on one H200.", "rough r²SCAN relaxations of a search, in our DFT code (180 atoms): 8 s on one H200.", "r²SCAN relaxation and single point, in our DFT code (180 atoms): 13 s on one H200.", "single points in HSE06, DD-PBE0, HISS, with the search for lower states, in our DFT code (180 atoms): 53 s on one H200.", "HSE06 relaxation and single point, in our DFT code (180 atoms): 27 s on one H200.", "single points in r²SCAN, HSE06, DD-PBE0, HISS, with the search for lower states, in our DFT code (180 atoms): 131 s on one H200.", "single points in HSE06, with the search for lower states, in our DFT code (180 atoms): 43 s on one H200."]}